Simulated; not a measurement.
{"formula": "BaSi2", "space_group": "P-3m1", "property": "plasma frequency and Fermi velocity", "method": {"name": "r²SCAN", "program": "The DFT code and BoltzTraP2 26.3.1", "known_error": "In our tests on 28 metals, its plasma frequencies missed the measured ones by 13% in the median and were mostly too high, most of all in the magnets Fe and FeSn, at 1.7 and 2.6 times the measured."}, "notes": ["BoltzTraP2 interpolated the bands from 724 irreducible k-points. The sums over the Fermi surface are at 300 K, without spin–orbit coupling. The plasma frequency is Drude's, unscreened. All electrons are taken to have one mean free path λ, which isn't calculated. Correlations that make electrons heavier are left out.", "The remaining notes are on the crystal's structure and ground state.", "The measured crystal that matches it was made under high pressure, and may be only metastable at normal pressure.", "A real form can lie above another if it is made at high pressure or temperature. DFT can also misrank two forms, as r²SCAN puts rutile above anatase, and hcp Co above bcc."], "caution": "The crystal's structure or ground state is in some doubt; see the notes after the results.", "structure": {"cell": {"a": 4.058, "c": 5.37}, "sites": [["Ba", "1a", 0, 0, 0], ["Si", "2d", "1/3", "2/3", 0.4365]], "relaxed_in": "r²SCAN", "starting_structure": "a measured one from the Crystallography Open Database"}, "values": {"plasma_frequency_eV": 3.46, "rms_fermi_velocity_1e5_m_per_s": 6.47, "resistivity_times_mean_free_path_1e-16_ohm_m2": 27.8, "lowest_plasma_frequency_eV": 2.94, "highest_plasma_frequency_eV": 3.69, "resistivity_times_mean_free_path_along_best_axis_1e-16_ohm_m2": 25.4, "resistivity_times_mean_free_path_along_worst_axis_1e-16_ohm_m2": 34.1}, "ground_state": {"method": "r²SCAN", "program": "dft", "energy_above_hull_meV_per_atom": 31, "magnetic_order": "none"}, "notes_on_the_results": {"notes": ["The plasma frequency is 3.69 eV in the ab plane and 2.94 along c, with a root mean square of 3.46. On their own k-mesh, these sums have 0.28 states per eV and atom at the Fermi level.", "The resistivity times λ is 25.4 × 10⁻¹⁶ Ω m² in the ab plane and 34.1 along c, with a harmonic mean of 27.8.", "The remaining notes are on the crystal's structure and ground state.", "The crystal lies 31 meV per atom above another structure of this formula, one from the Materials Project in space group Pnma."]}, "run_times": {"this_property": ["r²SCAN single point with band energies, 5 runs (3 atoms, 800 k-points): from 8 s (bands at 101 k-points) to 13 s (bands at 320 k-points) on 4 vCPUs (AMD EPYC), summing to 56 s.", "BoltzTraP2, band interpolation and Boltzmann transport, 3 runs (3 atoms, 2 bands): from 6 s (101 irreducible k-points) to 8 s (724 irreducible k-points) on 4 vCPUs (Intel Xeon), summing to 20 s.", "Together these used 5.1 vCPU-minutes."]}}